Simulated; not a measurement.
{"formula": "C12H9Br3N2Zn", "space_group": "P-1", "property": "refractive index and optical absorption", "method": {"name": "r²SCAN+rVV10 by independent particles, moved to HSE06's gap, without excitons, local fields, phonons or spin–orbit coupling", "program": "dft", "known_error": "In our tests on three crystals of molecules or rare-gas atoms the refractive index was 6 to 9% too high, partly because their relaxed cells are denser than the measured ones."}, "notes": ["Local fields, which are strong in a molecule or a molecular ion, would lower the index most along its bonds, and can halve the birefringence.", "The onsets rest on HSE06's gap, which is too narrow in such crystals, and leave out excitons, which lower a real edge and so take back much of that error, or reverse it. In our two tests, that gap lay 0.3 and 0.4 eV above the measured edge of absorption.", "Coordinates of k are in the reciprocal axes of the conventional cell.", "The remaining notes are on the crystal's structure and ground state.", "In a crystal of molecules, the gap in r²SCAN+rVV10 was typically 35 to 45% narrower than by G₀W₀ in our tests."], "values": {"refractive_index_at_long_wavelengths": 1.93, "electronic_permittivity": 3.78, "refractive_index_at_589_nm": 2.07, "refractive_index_at_589_nm_by_polarisation": {"at 18° from a": 1.7, "at 32° from b": 1.98, "at 41° from c": 2.52}, "birefringence_at_long_wavelengths": 0.577, "birefringence_at_589_nm": 0.825, "abbe_number": 6.2, "onset_of_direct_absorption_at_1_per_μm_eV": 2.84, "onset_above_band_gap_eV": 0.09, "onset_of_direct_absorption_at_10_per_μm_eV": 3.04, "direct_absorption_at_589_nm_per_μm": 0, "efficiency_of_an_ideal_solar_cell_0.5_μm_thick_by_direct_absorption_percent": 6.4}, "structure": {"cell": {"a": 7.6, "b": 8.677, "c": 10.874, "alpha": 88.53, "beta": 72.29, "gamma": 87.12}, "sites": [["N", "2i", 0.0494, 0.0209, 0.2396], ["N", "2i", 0.2503, 0.9415, -0.0003], ["H", "2i", 0.0285, 0.4383, 0.3582], ["H", "2i", 0.1361, 0.0329, 0.5859], ["H", "2i", 0.1606, 0.7644, 0.4999], ["H", "2i", 0.2306, 0.3658, 0.1398], ["H", "2i", 0.2626, 0.6554, 0.926], ["H", "2i", 0.3565, 0.1622, 0.9751], ["H", "2i", 0.3998, -0.007, 0.4223], ["H", "2i", 0.4385, 0.1106, 0.7889], ["H", "2i", 0.4237, 0.5522, 0.71], ["Zn", "2i", 0.105, 0.8091, 0.155], ["C", "2i", 0.034, 0.3207, 0.3256], ["C", "2i", 0.0582, 0.9406, 0.6429], ["C", "2i", 0.0707, 0.7914, 0.5961], ["C", "2i", 0.1479, 0.2808, 0.2035], ["C", "2i", 0.152, 0.1296, 0.1633], ["C", "2i", 0.2644, 0.0799, 0.0357], ["C", "2i", 0.3388, 0.7322, 0.8501], ["C", "2i", 0.3446, 0.8889, 0.8749], ["C", "2i", 0.4376, 0.9877, 0.775], ["C", "2i", 0.4289, 0.6735, 0.7286], ["C", "2i", 0.4708, 0.0708, 0.3459], ["C", "2i", 0.4742, 0.2276, 0.3679], ["Br", "2i", 0.1274, 0.3452, 0.8637], ["Br", "2i", 0.319, 0.6671, 0.2358], ["Br", "2i", 0.3471, 0.3045, 0.5347]], "relaxed_in": "r²SCAN+rVV10", "starting_structure": "a measured one from the Crystallography Open Database"}, "ground_state": {"method": "r²SCAN+rVV10", "program": "dft", "energy_above_hull_meV_per_atom": 248, "magnetic_order": "none"}, "notes_on_the_results": {"notes": ["Every transition is moved up by 0.68 eV, which makes the least direct gap 2.78 eV, as in HSE06. The band gap in HSE06 is 2.75 eV, and without phonons nothing is absorbed between the two.", "The transition across r²SCAN+rVV10's least direct gap, at the zone-boundary point k = (0.5, 0, 0.5), is forbidden or nearly so: its Kane energy 2|p|²/m is under 0.01 eV. The first transition at that point whose mean Kane energy is 1 eV or more lies 0.39 eV higher.", "Some polarisation reaches 1 per μm at 2.81 eV, and at 3.05 eV all of them do, a spread of 0.24 eV. The first polarisation lies at 40° from c and the last at 47° from b, 86° apart.", "Up to 10 eV, the mean ε₂, smoothed by 0.1 eV, has 5 peaks, of which the lowest in energy and the most prominent are 6.7 at 3.1 eV, 1.4 at 4.3 eV, 3.2 at 6.5 eV and 2.9 at 9.7 eV.", "The mean indices, the absorption, its onsets and the efficiency are from n and k averaged over the three principal polarisations, whose permittivities are the eigenvalues of the complex tensor. The electronic permittivity is the mean of those eigenvalues in the static limit, and so needn't be the mean index squared.", "Sunlight (AM1.5G) offers 3.5 mA/cm² above the band gap of 2.75 eV, of which a film 500 nm thick on a mirror, with no reflection at its front, absorbs 2.8. With only the radiative loss of a perfect absorber with that gap, a film's efficiency would be 6.4%."]}, "run_times": {"this_property": ["HSE06 single point with band energies (54 atoms, 18 k-points, bands at 6 k-points): 37 s on 32 vCPUs (Intel Xeon).", "r²SCAN+rVV10 single point with independent-particle optics (54 atoms, 32 k-points, 251 bands, k·p interpolation between the k-points): 74 s on 16 vCPUs (Intel Xeon).", "r²SCAN+rVV10 single point with independent-particle optics (54 atoms, 32 k-points, 1 k-point for the optics, 74 empty bands): 46 s on 16 vCPUs (Intel Xeon).", "Together these used 52 vCPU-minutes."]}}